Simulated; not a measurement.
{"formula": "CdS", "space_group": "Fm-3m", "property": "surface energy and band edges", "of": {"face": "(3 1 1)", "termination": "half a plane of S, with Cd at 0.82 Å beneath it as cut"}, "method": {"name": "r²SCAN on a slab, with HSE06 for the band edges that are marked so", "program": "dft", "known_error": "In our tests on ten faces, ionisation energies were on average 0.4 eV off in HSE06 and 0.8 in r²SCAN, and up to 1.1 and 1.7 too low (MgO), and seven faces' affinities 0.3 and 0.4 eV off on average, and up to 0.9 and 1.2; the surface energy is untested."}, "notes": ["The cut leaves half of one plane on each side, and a face that ends in a whole plane can have very different values.", "The cut breaks 20.3 Cd–S (2.73 Å) bonds per nm², for the two new faces together.", "The slab is bare and stoichiometric. A learned potential (PET-OMat) chose its cut and starting positions, from which r²SCAN relaxed it, with its middle held. A reconstruction may have been missed.", "The remaining notes are on the crystal's structure and ground state.", "A real form can lie above another if it is made at high pressure or temperature. DFT can also misrank two forms, as r²SCAN puts rutile above anatase, and hcp Co above bcc."], "caution": "The crystal's structure or ground state is in some doubt; see the notes after the results.", "structure": {"cell": {"a": 5.453}, "sites": [["Cd", "4a", 0, 0, 0], ["S", "4b", 0.5, 0.5, 0.5]], "relaxed_in": "r²SCAN", "starting_structure": "a calculated one from the Materials Project", "slab": {"atoms": 52, "thickness_A": 21.4, "surface_cell": {"a": 6.68, "b": 7.71, "gamma": 73.2}}}, "values": {"surface_energy_J_per_m2": 0.49, "ionisation_energy_eV": 5.75, "electron_affinity_eV": 5.0, "ionisation_energy_hse06_eV": 6.06, "electron_affinity_hse06_eV": 4.83, "gap_at_face_eV": 0.75, "tensile_surface_stress_averaged_over_directions_N_per_m": 0.2, "outer_atoms_move_out_from_slab_middle_A": {"S": 0.16}}, "measured": ["Measured on CdS (P63mc): electron affinity 4.5 eV.", "Measured on CdS (P63mc): electron affinity 4.8 eV (single crystal, photoemission).", "Measured on CdS (P63mc): ionisation energy 7.26 eV (photoemission).", "Measured on CdS (phase not stated): ionisation energy 7.26 eV (photothreshold)."], "ground_state": {"method": "r²SCAN", "program": "dft", "energy_above_hull_meV_per_atom": 80, "magnetic_order": "none"}, "notes_on_the_results": {"notes": ["The remaining notes are on the crystal's structure and ground state.", "The crystal lies 80 meV per atom above another structure of this formula, a measured one (COD 1011054) in space group P6_3mc.", "At its size, the gap in r²SCAN is typically 20 to 40% too narrow, by our tests, and can be under half the real one."]}, "run_times": {"this_property": ["The learned potential PET-OMat, first guess at the structure, which DFT may not use (2 atoms): 8 s on 4 vCPUs (AMD EPYC).", "The learned potential PET-OMat, screening and relaxations of candidate slabs, 3 runs (at most 128 atoms): from 20 s (1 face) to 86 s (7 faces) on 16 vCPUs (AMD EPYC), summing to 2.4 min.", "r²SCAN relaxation in a fixed cell, 6 runs (cell with vacuum): from 12 s (20 atoms, 24 k-points, 5 steps) to 49 s (52 atoms, 12 k-points, 6 steps) on 16 vCPUs (AMD EPYC), summing to 2.5 min.", "r²SCAN single point, 7 runs (cell with vacuum): from 11 s (24 atoms, 32 k-points) to 37 s (52 atoms, 20 k-points) on 16 vCPUs (AMD EPYC), summing to 2.2 min.", "r²SCAN single point, 5 runs: from 8 s (4 atoms, 440 k-points) to 16 s (24 atoms, 15 k-points, cell with vacuum) on 4 vCPUs (AMD EPYC), summing to 61 s.", "r²SCAN single point with band energies, 3 runs (cell with vacuum): from 28 s (28 atoms, 40 k-points, bands at 26 k-points) to 62 s (52 atoms, 20 k-points, bands at 20 k-points) on 16 vCPUs (AMD EPYC), summing to 2.1 min.", "r²SCAN single point with band energies, 2 runs (2 atoms, bands at 1 k-point): 4 s (7×7×7 k-mesh) and 4 s (432 k-points) on 4 vCPUs (AMD EPYC).", "HSE06 single point with band energies (2 atoms, 7×7×7 k-mesh, bands at 3 k-points): 5 s on 16 vCPUs (AMD EPYC).", "HSE06 single point, 3 runs (cell with vacuum): from 2.4 min (20 atoms, 15 k-points) to 26 min (36 atoms, 9 k-points) on 16 vCPUs (AMD EPYC), summing to 32 min.", "Together these used 11 vCPU-hours.", "These runs were for 3 cuts of its faces together."]}}